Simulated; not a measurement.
{"formula": "Li2CN2", "space_group": "I4/mmm", "property": "Seebeck coefficient against doping and temperature", "of": {"carriers": "electrons"}, "method": {"name": "Boltzmann equation at a constant relaxation time, on r²SCAN's bands with spin–orbit coupling", "program": "The DFT code and BoltzTraP2 26.3.1", "known_error": "In our only tests with gaps over 1 eV in r²SCAN, on three oxides and TiCoSb, whose gaps reach 2.2 eV, it fell short of all 14 measured coefficients, typically by a third."}, "notes": ["BoltzTraP2 interpolated the bands from 192 k-points that symmetry leaves distinct, and misses further points near the edges by about 1 meV.", "Each mass is that of one parabolic band with as many electrons and the same conductivity or Seebeck coefficient.", "The values without an axis are for grains of all orientations side by side.", "While one sign of carrier conducts, the coefficient depends on how the relaxation time changes with energy, and not on its length. The second set of values has scattering in proportion to the density of states, which in doped crystals missed measurements by more, nearly always falling short, and sometimes had the wrong sign.", "Doping only moves the Fermi level in the static crystal's bands, which is crude at 10²¹ per cm³. Phonon drag and polarons are left out, and whether the crystal can be so doped or so heated isn't calculated.", "The remaining notes are on the crystal's structure and ground state.", "The gap in r²SCAN is typically 20 to 30% too narrow, by our tests."], "caution": "The crystal's structure or ground state is in some doubt; see the notes after the results.", "values": {"net_doping_per_cm3": [1e+18, 1e+19, 1e+20, 1e+21], "seebeck_coefficient_microvolt_per_K": {"300 K": [-483, -288, -119, -37], "600 K": [-584, -387, -202, -69], "900 K": [-645, -447, -256, -96]}, "seebeck_coefficient_with_scattering_by_density_of_states_microvolt_per_K": {"300 K": [-428, -236, -78, -33], "600 K": [-521, -324, -142, -56], "900 K": [-580, -383, -196, -78]}, "seebeck_coefficient_by_axis_microvolt_per_K": {"a": {"300 K": [-484, -289, -121, -38], "600 K": [-587, -390, -205, -71], "900 K": [-648, -451, -259, -98]}, "c": {"300 K": [-470, -275, -101, 0], "600 K": [-547, -349, -158, -9], "900 K": [-587, -389, -194, -25]}}, "conductivity_over_relaxation_time_1e18_per_ohm_m_s": {"300 K": [0.038, 0.38, 3.7, 34], "600 K": [0.037, 0.37, 3.6, 33], "900 K": [0.036, 0.36, 3.5, 33]}, "conductivity_over_relaxation_time_by_axis_1e18_per_ohm_m_s": {"a": {"300 K": [0.052, 0.51, 5.1, 49], "600 K": [0.051, 0.51, 5.1, 49], "900 K": [0.05, 0.5, 5.0, 48]}, "c": {"300 K": [0.01, 0.1, 0.92, 2.8], "600 K": [0.0085, 0.084, 0.75, 2.7], "900 K": [0.0066, 0.065, 0.59, 2.5]}}, "fermi_level_above_the_conduction_band_bottom_eV": {"300 K": [-0.08, -0.02, 0.08, 0.32], "600 K": [-0.22, -0.09, 0.05, 0.32], "900 K": [-0.38, -0.2, 0.0, 0.31]}, "conductivity_mass_in_electron_masses": {"300 K": [0.74, 0.75, 0.76, 0.84], "600 K": [0.77, 0.77, 0.78, 0.84], "900 K": [0.79, 0.79, 0.8, 0.85]}, "seebeck_mass_in_electron_masses": {"300 K": [0.92, 0.92, 0.96, 1.2], "600 K": [1.0, 1.0, 1.0, 1.2], "900 K": [1.1, 1.1, 1.1, 1.1]}, "highest_power_factor_over_relaxation_time_1e10_W_per_m_K2_s": {"300 K": 5.9, "600 K": 19, "900 K": 33}, "doping_at_that_power_factor_per_cm3": {"300 K": 6e+20, "600 K": 5e+20, "900 K": 5e+20}, "seebeck_coefficient_at_that_power_factor_microvolt_per_K": {"300 K": -55, "600 K": -106, "900 K": -134}, "with_a_coefficient_of_at_least_100_microvolt_per_K": {"highest_power_factor_over_relaxation_time_1e10_W_per_m_K2_s": {"300 K": 5.3}, "doping_at_that_power_factor_per_cm3": {"300 K": 1e+20}, "seebeck_coefficient_at_that_power_factor_microvolt_per_K": {"300 K": -112}}, "gap_of_these_bands_eV": 4.06}, "structure": {"cell": {"a": 3.656, "c": 8.705}, "sites": [["Li", "4d", 0, 0.5, 0.25], ["C", "2a", 0, 0, 0], ["N", "4e", 0, 0, 0.141]], "relaxed_in": "r²SCAN", "starting_structure": "a measured one from the Crystallography Open Database"}, "ground_state": {"method": "r²SCAN", "program": "dft", "energy_above_hull_meV_per_atom": 0, "magnetic_order": "none"}, "notes_on_the_results": {"notes": ["The bands have a gap of 4.06 eV, against a gap of 4.06 eV without spin–orbit coupling.", "Within 0.3 eV of their bottom, the conduction bands have minima at the zone-boundary point k = (0, 0, 1) (one valley). Here k is in the reciprocal axes of the conventional cell. Valleys with a barrier of under 15 meV between them count as one.", "The highest power factor is sought among the dopings of 10¹⁷ to 10²¹ per cm³ that give the coefficient the carriers' own sign, and leave the Fermi level within 0.5 eV of the gap. At 300 K its coefficient is under 100 μV/K in size, so the carriers' own conduction of heat would leave a poor thermoelectric.", "The remaining notes are on the crystal's structure and ground state.", "Learned potentials relaxed some other structures of this formula and put them higher, and DFT didn't calculate them, so one may still be lower."]}, "run_times": {"this_property": ["r²SCAN+SOC single point with band energies, 3 runs (5 atoms, 147 k-points): from 7 s (bands at 66 k-points) to 8 s (bands at 103 k-points) on 4 vCPUs (AMD EPYC), summing to 22 s.", "BoltzTraP2, band interpolation and Boltzmann transport (5 atoms, 3 bands, 192 irreducible k-points): 6 s on 4 vCPUs (AMD EPYC).", "BoltzTraP2, band interpolation and search for valleys (5 atoms, 3 bands, 192 irreducible k-points): 3 s on 4 vCPUs (AMD EPYC).", "Together these used 2.1 vCPU-minutes."]}}